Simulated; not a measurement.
{"formula": "Mn3V(PO4)4", "space_group": "Pm", "property": "band gap and magnetic moments under pressure", "method": {"name": "r²SCAN+U (U = 1.7 eV on Mn and 1 eV on V), from cells of slightly less and more volume with the shape and atoms relaxed, at 0 K", "program": "dft", "known_error": "In our tests of r²SCAN on nine mostly stiff crystals without moments, the gap's dE/d ln V was on average 1.0 eV from the measured one and its dE/dP 7 meV per GPa, though a soft crystal's error per GPa can be many times that, and those tests say nothing of a magnet's slopes."}, "notes": ["The remaining notes are on the crystal's structure and ground state.", "In our tests on oxides, the gap in r²SCAN with a U missed measured ones by 0.5 eV on average, and was about as often too wide as too narrow.", "r²SCAN+U can choose the wrong magnetic order, or give one to a crystal that really has none."], "caution": "Some of these results are doubtful; see the notes after them.", "structure": {"cell": {"a": 4.824, "b": 5.908, "c": 9.733, "beta": 90.23}, "sites": [["Mn", "1a", 0, 0, 0], ["Mn", "1a", 0.3506, 0, 0.4952], ["Mn", "1b", 0.4955, 0.5, 0.9301], ["V", "1b", 0.877, 0.5, 0.4432], ["P", "1a", 0.5166, 0, 0.8115], ["P", "1a", 0.8235, 0, 0.3123], ["P", "1b", 0.0196, 0.5, 0.1157], ["P", "1b", 0.3149, 0.5, 0.622], ["O", "1a", 0.139, 0, 0.3344], ["O", "1a", 0.2036, 0, 0.8359], ["O", "1a", 0.5665, 0, 0.6564], ["O", "1a", 0.7728, 0, 0.1569], ["O", "1b", 0.068, 0.5, 0.2693], ["O", "1b", 0.2568, 0.5, 0.775], ["O", "1b", 0.6212, 0.5, 0.5946], ["O", "1b", 0.7061, 0.5, 0.0903], ["O", "2c", 0.1629, 0.2996, 0.5473], ["O", "2c", 0.1656, 0.2976, 0.0446], ["O", "2c", 0.6634, 0.2034, 0.8806], ["O", "2c", 0.682, 0.2048, 0.3831]], "relaxed_in": "r²SCAN+U (U = 1.7 eV on Mn and 1 eV on V)", "starting_structure": "a calculated one from the Materials Project"}, "values": {"gap_slope_with_pressure_meV_per_GPa": null, "gap_slope_with_log_volume_eV": null, "least_direct_gap_slope_with_log_volume_eV": null, "log_moment_slope_with_log_volume": 0.15, "hydrostatic_bulk_modulus_GPa": 52.4}, "ground_state": {"method": "r²SCAN+U", "program": "dft", "energy_above_hull_meV_per_atom": 39, "band_gap_eV": 0.34, "magnetic_order": "ferrimagnetic", "kind_of_order_is_decided_in_this_method": false}, "notes_on_the_results": {"notes": ["With 1% less and more volume (steps of 0.01 in ln V), and the shape and atoms relaxed, in the same magnetic order, the pressure changes by +0.53 and −0.52 GPa, which is a bulk modulus of 52.4 GPa. Each 1% of volume changes a by 0.37%, b by 0.33% and c by 0.30%, and the angles too.", "The r²SCAN+U gap changes by +17 meV when squeezed and by −11 meV when stretched. Those make no single slope. The squeezed side alone gives a dE/d ln V of −1.67 eV and the stretched side −1.11, and neither counts as a result.", "The least direct gap changes by +18 meV when squeezed and by −13 meV when stretched. Those make no single slope. The squeezed side alone gives a dE/d ln V of −1.83 eV and the stretched side −1.26, and neither counts as a result.", "The integral of the spin density's size, which is 0.61 μB per atom, changes by −0.15% when squeezed and by +0.16% when stretched, so d ln m/d ln V is 0.15. The net moment doesn't change.", "Its elastic constants didn't settle whether the structure is mechanically stable, and these results are for it with its symmetry kept.", "The remaining notes are on the crystal's structure and ground state.", "The magnetic order is undecided, since the lowest states are too close to rank with confidence.", "The gap depends on the order: in r²SCAN+U and on the same k-points, another state, with opposed spins and no net moment, has a gap that is 0.12 eV wider."]}, "run_times": {"this_property": ["r²SCAN+U relaxation in a fixed cell, 7 runs (24 atoms, 128 k-points, spin-polarised): from 83 s (4 steps) to 2.7 min (7 steps) on 16 vCPUs (AMD EPYC), summing to 15 min.", "r²SCAN+U single point with band energies, 3 runs (24 atoms, 128 k-points, spin-polarised): from 43 s (bands at 43 k-points) to 57 s (bands at 63 k-points) on 16 vCPUs (AMD EPYC), summing to 2.4 min.", "Together these used 4.6 vCPU-hours."]}}